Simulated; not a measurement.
{"formula": "GdBi4O8", "space_group": "Cm", "property": "relaxed structure and formation energy", "method": {"name": "r²SCAN", "program": "dft", "known_error": "On oxides and halides in our tests, it missed measured formation enthalpies by 0.07 eV per atom and volumes by 1% on average. Its competing phases and elements may have used any of our builds. Put on one zero, their energies agreed within 0.13 meV per atom in nine of ten, but about one magnetic run in fifty ended in another state."}, "notes": ["A learned potential took the relaxation's first steps, and DFT finished it. No distortion of lower symmetry was looked for, except any that an order of spins or orbitals brings, so the crystal may be unstable against one.", "The values with spin–orbit coupling rest on a further run, with no atom moved and the spins started along c. All the others leave it out. In our tests on four compounds of Pb, formation energies lay 0.12 eV per atom below measured enthalpies on average without the coupling, and 0.03 below with it.", "The hull is built from a list of measured and predicted phases of these elements, in the same method. Most of those were relaxed by a learned potential and then loosely by DFT, which in a few left the potential's cell as it was.", "Without spin–orbit coupling, which lowers free atoms of Tl, Pb, Bi and Po, the cohesive energy is too high.", "A label such as Bi1 counts that element's sites, in the structure's order.", "The formation energy is relative to ferromagnetic hcp Gd, rhombohedral Bi and O₂ molecules.", "Our list of phases has no other structure of this formula, so none was compared.", "The relaxed crystal is itself among the listed phases, one from the Materials Project.", "Its two gaps alone don't show whether spin–orbit coupling has inverted the bands.", "Without a U, r²SCAN can turn an insulating oxide or halide with moments into a metal.", "r²SCAN can choose the wrong magnetic order in a metal."], "caution": "Some of these results are doubtful; see the notes after them.", "structure": {"cell": {"a": 13.499, "b": 3.713, "c": 9.882, "beta": 120.76}, "sites": [["Gd", "2a", 0, 0, 0], ["Bi", "2a", 0.1596, 0, 0.745], ["Bi", "2a", 0.3866, 0, 0.6293], ["Bi", "2a", 0.5451, 0, 0.359], ["Bi", "2a", 0.7721, 0, 0.1842], ["O", "2a", 0.1568, 0, 0.5128], ["O", "2a", 0.1887, 0, 0.0297], ["O", "2a", 0.3491, 0, 0.3372], ["O", "2a", 0.3925, 0, 0.8593], ["O", "2a", 0.5654, 0, 0.6393], ["O", "2a", 0.6041, 0, 0.1789], ["O", "2a", 0.9311, 0, 0.1724], ["O", "2a", 0.9808, 0, 0.7396]], "relaxed_in": "r²SCAN", "before_relaxation": {"source": "a calculated one from the Materials Project", "space_group": "Cm", "cell": {"a": 13.485, "b": 3.76, "c": 9.877, "beta": 120.63}, "sites": [["Gd", "2a", 0, 0, 0], ["Bi", "2a", 0.1697, 0, 0.7553], ["Bi", "2a", 0.3858, 0, 0.6263], ["Bi", "2a", 0.5526, 0, 0.3683], ["Bi", "2a", 0.7754, 0, 0.188], ["O", "2a", 0.1726, 0, 0.5142], ["O", "2a", 0.1928, 0, 0.0286], ["O", "2a", 0.3518, 0, 0.3472], ["O", "2a", 0.3849, 0, 0.864], ["O", "2a", 0.5761, 0, 0.6393], ["O", "2a", 0.6033, 0, 0.1728], ["O", "2a", 0.9396, 0, 0.1844], ["O", "2a", 0.9796, 0, 0.7434]]}}, "values": {"formation_energy_eV_per_atom": -1.625, "energy_above_hull_meV_per_atom": 111, "cohesive_energy_eV_per_atom": 4.38, "band_gap_eV": 0.0, "states_at_fermi_level_per_eV_per_atom": 0.05, "unenhanced_sommerfeld_coefficient_mJ_per_K2_per_mol_of_atoms": 0.12, "density_g_per_cm3": 8.75, "volume_Å3_per_atom": 16.37, "magnetic_order": "antiferromagnetic", "kind_of_order_is_decided_in_this_method": false, "net_moment_μB_per_formula_unit": 0.0, "formation_energy_with_spin_orbit_eV_per_atom": -1.48, "band_gap_with_spin_orbit_eV": 0.08, "dimensions_of_bonding": 3, "is_polar": true, "nearest_neighbours_Å": {"Bi–O": 2.19, "Gd–O": 2.32}, "neighbours": {"Gd": "7 O at 2.32 to 2.45 Å", "Bi1": "6 O at 2.19 to 2.74 Å", "Bi2": "6 O (4 at 2.20 to 2.36 and 2 at 2.66 to 2.70 Å)", "Bi3": "7 O at 2.29 to 2.64 Å", "Bi4": "6 O at 2.21 to 2.30 Å [BiO₆ octahedron, angles 72 to 109°]", "O1": "4 Bi (1 at 2.28, 2 at 2.38 and 1 at 2.70 Å)", "O2": "3 Bi (2 at 2.30 and 1 at 2.63 Å) and 1 Gd at 2.41 Å", "O3": "4 Bi (2 at 2.28, 1 at 2.54 and 1 at 2.66 Å)", "O4": "2 Bi at 2.23 and 2.74 Å and 2 Gd at 2.33 Å", "O5": "4 Bi (2 at 2.19, 1 at 2.36 and 1 at 2.64 Å)", "O6": "2 Bi at 2.24 and 2.29 Å and 2 Gd at 2.45 Å", "O7": "3 Bi (1 at 2.21 and 2 at 2.51 Å) and 1 Gd at 2.32 Å", "O8": "3 Bi (2 at 2.20 and 1 at 2.39 Å) and 1 Gd at 2.45 Å"}, "shortest_distances_of_other_pairs_Å": {"Gd–Bi": 3.66, "Bi–Bi": 3.67, "Gd–Gd": 3.71}, "lowest_mixture_of_other_formulas": [{"formula": "Gd3Bi5O12", "space_group": "I-43m", "share_of_atoms": 0.513, "formation_energy_eV_per_atom": -2.237, "structure_is_by_analogy": true}, {"formula": "Bi4O7", "space_group": "P-1", "share_of_atoms": 0.423, "formation_energy_eV_per_atom": -1.197, "structure_is_from": "the Materials Project"}, {"formula": "Bi2O3", "space_group": "P2_1/c", "share_of_atoms": 0.064, "formation_energy_eV_per_atom": -1.284, "structure_is_from": "the Materials Project"}], "energy_above_that_mixture_meV_per_atom": 111}, "notes_on_the_results": {"notes": ["The states at the Fermi level are averaged over about 0.1 eV. Its bands overlap so little that this average may be what gives it most of them, so they and the Sommerfeld coefficient are only rough.", "Through its 7 O, Gd shares edges with 2 Gd and 7 Bi, and corners with 3 Bi. Through its 6 to 7 O, each Bi shares edges with 1 to 2 Gd and 4 to 7 Bi, and corners with 0 to 2 Gd and 3 to 6 Bi.", "The magnetic order is undecided, since the lowest states are too close to rank with confidence.", "Any gap is under 0.05 eV, as the valence and conduction bands touch or nearly do. They are at most 0.03 eV apart."]}, "run_times": {"relaxation_and_ground_state": ["The learned potential PET-OMat, first guess at the structure, which DFT may not use (13 atoms): 12 s on 4 vCPUs (AMD EPYC).", "r²SCAN single point, 3 runs (13 atoms, spin-polarised): from 24 s (48 k-points) to 2.4 min (432 k-points) on 4 vCPUs, summing to 4.3 min.", "r²SCAN single point, 9 runs (spin-polarised): from 13 s (13 atoms, 160 k-points, light settings) to 2.3 min (26 atoms, 240 k-points) on 16 vCPUs (AMD EPYC), summing to 5.6 min.", "r²SCAN relaxation (13 atoms, 200 k-points, spin-polarised, 8 steps): 6 s on one H100 GPU.", "r²SCAN single point with band energies, 2 runs (26 atoms, 240 k-points, spin-polarised): 3.7 min (bands at 44 k-points) and 5.2 min (bands at 314 k-points) on 16 vCPUs.", "r²SCAN single point with density of states (26 atoms, 48 k-points, 384-point k-mesh for the density of states, spin-polarised): 89 s on 16 vCPUs (AMD EPYC).", "r²SCAN+SOC single point with density of states (26 atoms, 48 k-points, 384-point k-mesh for the density of states): 65 s on one H100 GPU.", "r²SCAN+SOC single point with band energies, 2 runs (26 atoms, 48 k-points): 8.3 min (bands at 12 k-points) and 28 min (with a search for the band edges over many further k-points) on 16 vCPUs (AMD EPYC).", "Together these used 14 vCPU-hours and 71 s of an H100."]}}